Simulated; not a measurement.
{"formula": "Cs2CaMgAs2", "space_group": "Ibam", "property": "relaxed structure and formation energy", "method": {"name": "r²SCAN+rVV10", "program": "dft"}, "notes": ["A learned potential took the relaxation's first steps, and DFT finished it. No distortion of lower symmetry was looked for, except any that an order of spins or orbitals brings, so the crystal may be unstable against one.", "The hull is built from a list of measured and predicted phases of these elements, in the same method. Most of those were relaxed by a learned potential and then loosely by DFT, which in a few left the potential's cell as it was.", "The formation energy is relative to bcc Cs, fcc Ca, hcp Mg and grey As.", "Our list of phases has no other structure of this formula, so none was compared.", "The gap in r²SCAN+rVV10 is typically 20 to 30% too narrow, by our tests."], "structure": {"cell": {"a": 6.944, "b": 16.52, "c": 6.935}, "sites": [["Cs", "8j", 0.2393, 0.3165, 0], ["Ca", "4a", 0, 0, 0.25], ["Mg", "4b", 0.5, 0, 0.25], ["As", "8j", 0.2305, 0.5862, 0]], "relaxed_in": "r²SCAN+rVV10", "before_relaxation": {"source": "a calculated one from the Alexandria database", "space_group": "Ibam", "cell": {"a": 7.032, "b": 16.939, "c": 7.043}, "sites": [["Cs", "8j", 0.2346, 0.3204, 0], ["Ca", "4a", 0, 0, 0.25], ["Mg", "4b", 0.5, 0, 0.25], ["As", "8j", 0.2311, 0.5849, 0]]}}, "values": {"formation_energy_eV_per_atom": -0.958, "energy_above_hull_meV_per_atom": 11, "cohesive_energy_eV_per_atom": 2.91, "band_gap_eV": 1.64, "gap_is_direct": false, "least_direct_gap_eV": 1.87, "density_g_per_cm3": 4.01, "volume_Å3_per_atom": 33.14, "magnetic_order": "none", "dimensions_of_bonding": 3, "is_polar": false, "nearest_neighbours_Å": {"Mg–As": 2.76, "Ca–As": 2.92, "Cs–As": 3.64}, "neighbours": {"Cs": "5 As at 3.64 to 4.02 Å, 2 Mg at 3.87 Å and 2 Ca at 3.93 Å [1 more As at 4.46 Å]", "Ca": "4 As at 2.92 Å [CaAs₄ tetrahedron, angles 100 to 122°]", "Mg": "4 As at 2.76 Å [MgAs₄ tetrahedron, angles 102 to 118°]", "As": "2 Mg at 2.76 Å, 2 Ca at 2.92 Å and 5 Cs at 3.64 to 4.02 Å"}, "shortest_distances_of_other_pairs_Å": {"Ca–Ca": 3.47, "Mg–Mg": 3.47, "Ca–Mg": 3.47}, "lowest_mixture_of_other_formulas": [{"formula": "CsCaAs", "space_group": "P4/nmm", "share_of_atoms": 0.5, "formation_energy_eV_per_atom": -1.081, "structure_is_by_analogy": true}, {"formula": "CsMgAs", "space_group": "P4/nmm", "share_of_atoms": 0.5, "formation_energy_eV_per_atom": -0.858, "structure_is_by_analogy": true}], "energy_above_that_mixture_meV_per_atom": 11}, "notes_on_the_results": {"notes": ["Through its 4 As, Ca shares edges with 2 Ca and 2 Mg, and corners with 4 Mg. Through its 4 As, Mg shares edges with 2 Ca and 2 Mg, and corners with 4 Ca. That count leaves out Cs.", "No moments survive from a start with parallel spins.", "The band gap is indirect, from a point near k = (0.48, 0, 0.19) to Γ. The least direct gap lies at Γ. Here k is in the reciprocal axes of the conventional cell."], "on_the_method": {"known_error": "On compounds with a large volume per atom in our tests, it missed measured formation enthalpies by 0.06 eV per atom and volumes by 1.7% on average. Its competing phases and elements may have used any of our builds. Put on one zero, their energies agreed within 0.13 meV per atom in nine of ten, but about one magnetic run in fifty ended in another state."}}, "run_times": {"relaxation_and_ground_state": ["The learned potential PET-MAD, first guess at the structure, which DFT may not use (12 atoms): 10 s on 4 vCPUs (AMD EPYC).", "r²SCAN+rVV10 single point, 2 runs (12 atoms): 29 s (32 k-points, spin-polarised) and 29 s (120 k-points) on 4 vCPUs (Intel Xeon).", "r²SCAN+rVV10 relaxation (12 atoms, 32 k-points, 5 steps): 13 s on 16 vCPUs (Intel Xeon).", "r²SCAN+rVV10 single point with band energies (12 atoms, 32 k-points, bands at 61 k-points): 8 s on 16 vCPUs (Intel Xeon).", "r²SCAN+rVV10 single point with band energies, 2 runs (12 atoms, 32 k-points): 22 s (bands at 14 k-points) and 22 s (bands at 15 k-points) on 4 vCPUs (Intel Xeon).", "Together these used 13 vCPU-minutes."]}}